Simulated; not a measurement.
{"material": "amorphous Hf₆₉Zr₁₆Mg₁₅ oxide", "family": "amorphous high-κ oxides", "design": {"base": "Hf", "second": "Zr", "second_percent": 16, "third": "Mg", "third_percent": 15, "fourth": null, "fourth_percent": 0, "nitrogen": 0}, "nominal_atomic_percent": {"Hf": 24.21, "Mg": 5.26, "O": 64.91, "Zr": 5.61}, "method": "One cell of this glass, which learned potentials quenched from the melt and DFT then relaxed. One cell's values scatter about the glass's. Springs kept the hot anions from pairing. So fast a quench leaves more disorder than a real glass has, and the composition may really crystallise or unmix. VASP then calculated the cells in r²SCAN+rVV10 at one k-point, without spin. A cell counts as relaxed if no force is over 0.15 eV/Å. A learned potential proposes how the ions follow a strain or a field, and directions in which it slides are pinned. That can leave one cell's modulus a fifth too high. The moduli are Voigt's averages, an upper bound. Neighbours are counted within 1.32 times the cation's usual distance to its three nearest anions, and their means are over the cations. The mean bond length averages each kind of bond's median. The formation energy is from the elements' crystals and molecules, whose runs had their own cutoff and k-meshes, with no correction. The electrons' responses are plain r²SCAN's. The spectrum is of independent electrons on a finer mesh, with the empty bands raised by HSE06's shift. Tauc's line is fitted where α is 30,000 to 200,000 per cm, and no gap is given where it ends well below the cells' lowest transitions. The index is at 633 nm, from ε∞ in a finite field, with that spectrum's dispersion.", "check_against_measurements": {"summary": "Against measurements on dense films and bulk glasses of oxides and oxynitrides, this method's mean error, and its root-mean-square error in a change, were: density 1% low and 5% (45 cases); Young's modulus 18% low and 21% (29 cases); index 1% high and 3% (34 cases); dielectric constant κ 3% low and 37% (76 cases); Tauc gap 13% low and 23% (31 cases, and 1 with no value). Over amorphous materials of all sorts, they were 1% high and 2% for 50 bond lengths, and 1% high and 13% for 53 coordination numbers. No formation energy or thermal conductivity was compared.", "properties": {"density": {"bar": "met", "least_change_taken_as_resolved": "12%"}, "Young's modulus": {"bar": "missed, with an error in a change of 21% (23% among films), against a bar of 11% and 64% for predicting no change", "least_change_taken_as_resolved": "26%"}, "refractive index": {"bar": "missed, with an error in a change of 4.1% among films, against a bar of 3.5% and 19% for predicting no change", "least_change_taken_as_resolved": "7%"}, "dielectric constant κ": {"bar": "missed, with an error in a change of 37% (45% among films), against a bar of 15% and 90% for predicting no change", "least_change_taken_as_resolved": "57%"}, "Tauc gap": {"bar": "missed, with an error in a change of 23%, against a bar of 9% and 39% for predicting no change", "least_change_taken_as_resolved": "26%"}, "mean bond length": {"bar": "missed, with an error in a change of 2.7% among films, against a bar of 2% and 22% for predicting no change", "least_change_taken_as_resolved": "4%"}, "mean coordination number": {"bar": "missed, with an error in a change of 13% (15% among films), against a bar of 10% and 69% for predicting no change", "least_change_taken_as_resolved": "17%"}}}, "atoms_in_the_cell": {"Hf": 24, "Mg": 5, "O": 63, "Zr": 5}, "density_g_per_cm3": 8.455, "youngs_modulus_gpa": 148.396, "mean_coordination": 6.382, "mean_bond_length_angstrom": 2.097, "formation_energy_ev_per_atom": -3.645, "static_dielectric_constant": 21.012, "refractive_index": 2.09, "tauc_gap_ev": 5.369, "bulk_modulus_gpa": 153.776, "shear_modulus_gpa": 55.406, "electronic_dielectric_constant": 4.241, "hse06_gap_between_levels_at_gamma_ev": 5.156, "failures": [], "structure_from_the_learned_potential": {"cubic_cell_side_angstrom": 10.498, "positions_angstrom": {"Hf": [[8.519, 6.755, 1.134], [7.484, 1.501, 8.521], [2.559, 0.093, 7.064], [0.421, 4.861, 3.281], [6.752, 10.188, 1.415], [0.73, 2.267, 8.576], [0.376, 10.122, 0.228], [1.628, 1.738, 2.688], [4.813, 2.64, 2.491], [9.168, 3.512, 6.402], [4.754, 0.18, 4.706], [7.786, 1.135, 4.051], [6.191, 7.724, 4.158], [3.99, 1.128, 9.757], [7.547, 4.852, 3.822], [5.357, 2.98, 6.509], [9.905, 9.183, 3.301], [1.281, 7.272, 1.369], [7.877, 8.767, 9.051], [4.894, 8.424, 7.151], [9.733, 10.031, 6.903], [3.956, 5.379, 4.731], [3.492, 5.197, 8.432], [9.588, 6.84, 5.984]], "Mg": [[1.711, 7.79, 8.465], [1.951, 8.015, 4.815], [6.705, 5.918, 6.957], [4.937, 6.378, 1.276], [2.131, 2.994, 5.842]], "O": [[4.13, 5.017, 10.46], [2.07, 0.732, 8.991], [6.767, 5.686, 0.471], [6.225, 1.478, 5.358], [7.331, 3.022, 7.143], [3.342, 9.303, 5.614], [7.62, 6.671, 5.283], [4.907, 6.346, 3.264], [1.67, 8.711, 2.888], [4.824, 10.295, 0.57], [7.353, 0.199, 10.088], [9.836, 8.665, 1.266], [3.483, 7.139, 7.903], [1.152, 3.093, 4.171], [0.066, 3.808, 9.819], [5.179, 2.437, 0.45], [0.525, 3.29, 1.773], [7.838, 3.104, 9.96], [9.406, 1.725, 7.656], [3.275, 0.746, 3.368], [8.681, 5.267, 7.365], [6.111, 4.516, 5.373], [6.38, 7.671, 8.145], [8.105, 1.404, 1.981], [0.005, 8.416, 5.088], [8.957, 4.564, 2.266], [10.374, 6.007, 0.518], [5.972, 9.267, 5.548], [8.834, 8.253, 7.147], [3.964, 3.476, 4.115], [8.415, 2.948, 4.534], [1.165, 1.418, 6.627], [3.42, 7.623, 1.187], [7.417, 6.695, 2.846], [2.968, 2.853, 1.587], [10.242, 6.89, 2.916], [0.512, 3.833, 7.225], [5.407, 1.988, 8.442], [3.797, 1.511, 6.073], [9.634, 5.032, 4.911], [7.643, 10.312, 7.548], [6.311, 3.888, 2.57], [9.28, 0.184, 4.978], [1.132, 9.253, 7.24], [1.813, 5.793, 9.481], [3.53, 4.246, 6.599], [2.067, 6.024, 4.646], [7.832, 9.49, 3.168], [0.11, 0.406, 2.452], [2.676, 3.179, 9.182], [10.245, 1.505, 10.325], [5.06, 9.123, 3.079], [5.011, 6.88, 5.751], [2.238, 0.411, 0.963], [1.478, 8.516, 10.246], [4.218, 10.06, 8.25], [5.87, 0.968, 2.996], [0.513, 6.629, 7.401], [5.527, 4.755, 8.178], [7.208, 8.382, 0.614], [9.747, 9.746, 9.061], [1.999, 5.468, 2.04], [8.746, 6.976, 9.532]], "Zr": [[10.166, 5.612, 8.904], [1.925, 4.215, 0.416], [3.425, 9.457, 1.875], [6.025, 4.118, 10.073], [9.142, 2.813, 0.979]]}}, "structure_relaxed_by_dft": {"cubic_cell_side_angstrom": 10.485, "positions_angstrom": {"Hf": [[8.518, 6.74, 1.135], [7.458, 1.502, 8.493], [2.553, 0.087, 7.062], [0.415, 4.864, 3.285], [6.746, 10.175, 1.395], [0.713, 2.256, 8.579], [0.377, 10.114, 0.225], [1.623, 1.749, 2.68], [4.804, 2.617, 2.485], [9.152, 3.504, 6.385], [4.742, 0.173, 4.701], [7.771, 1.13, 4.033], [6.19, 7.724, 4.152], [3.969, 1.12, 9.748], [7.513, 4.853, 3.811], [5.337, 2.97, 6.478], [9.893, 9.171, 3.294], [1.294, 7.261, 1.373], [7.878, 8.759, 9.033], [4.89, 8.409, 7.145], [9.737, 10.031, 6.886], [3.949, 5.375, 4.724], [3.486, 5.181, 8.422], [9.575, 6.833, 5.983]], "Mg": [[1.719, 7.774, 8.465], [1.945, 8.012, 4.822], [6.696, 5.908, 6.95], [4.945, 6.368, 1.266], [2.094, 2.992, 5.865]], "O": [[4.121, 5.006, 10.449], [2.045, 0.721, 8.981], [6.776, 5.67, 0.462], [6.21, 1.476, 5.339], [7.313, 3.014, 7.104], [3.339, 9.287, 5.612], [7.608, 6.671, 5.283], [4.938, 6.309, 3.255], [1.665, 8.709, 2.889], [4.819, 10.28, 0.573], [7.337, 0.193, 10.056], [9.829, 8.644, 1.262], [3.486, 7.12, 7.894], [1.162, 3.1, 4.17], [0.056, 3.802, 9.803], [5.165, 2.42, 0.444], [0.518, 3.29, 1.771], [7.821, 3.094, 9.926], [9.382, 1.73, 7.651], [3.273, 0.764, 3.356], [8.669, 5.258, 7.359], [6.099, 4.523, 5.359], [6.381, 7.658, 8.135], [8.092, 1.4, 1.963], [0.004, 8.403, 5.082], [8.941, 4.566, 2.266], [10.383, 5.979, 0.528], [5.969, 9.263, 5.552], [8.839, 8.248, 7.148], [4.001, 3.458, 4.128], [8.394, 2.944, 4.518], [1.128, 1.387, 6.621], [3.426, 7.604, 1.204], [7.424, 6.698, 2.843], [2.965, 2.879, 1.604], [10.234, 6.883, 2.914], [0.519, 3.822, 7.212], [5.389, 1.989, 8.423], [3.771, 1.507, 6.073], [9.614, 5.025, 4.909], [7.648, 10.297, 7.525], [6.308, 3.863, 2.539], [9.274, 0.187, 4.96], [1.138, 9.219, 7.227], [1.815, 5.797, 9.48], [3.52, 4.245, 6.584], [2.053, 6.02, 4.643], [7.812, 9.479, 3.16], [0.115, 0.4, 2.446], [2.665, 3.168, 9.17], [10.225, 1.508, 10.322], [5.016, 9.103, 3.102], [4.994, 6.878, 5.737], [2.246, 0.442, 0.955], [1.507, 8.521, 10.247], [4.212, 10.043, 8.249], [5.868, 0.949, 2.988], [0.519, 6.619, 7.394], [5.515, 4.746, 8.161], [7.204, 8.367, 0.614], [9.752, 9.745, 9.049], [2.009, 5.462, 2.058], [8.763, 6.982, 9.526]], "Zr": [[10.157, 5.605, 8.892], [1.915, 4.226, 0.425], [3.415, 9.45, 1.87], [6.012, 4.104, 10.058], [9.114, 2.831, 0.973]]}}, "run_times": ["melt and quench on the learned potential PET-MAD-S 1.6 (with VASP's single points, to correct its pressure), 6 runs (97 to 100 atoms): 6,415 to 7,877 s each on 4 vCPUs (AMD EPYC).", "r²SCAN+rVV10 relaxation in VASP, 6 runs (97 to 100 atoms): 272 to 3,573 s each on 16 vCPUs (AMD EPYC, Intel Xeon).", "r²SCAN response to a field in VASP, 4 runs (97 to 100 atoms): 842 to 1,809 s each on 16 vCPUs (AMD EPYC, Intel Xeon).", "r²SCAN+rVV10 force constants in VASP, 4 runs (97 to 100 atoms): 671 to 1,144 s each on 16 vCPUs (AMD EPYC).", "r²SCAN+rVV10 elastic constants in VASP, 6 runs (97 to 100 atoms): 852 to 1,082 s each on 16 vCPUs (AMD EPYC, Intel Xeon).", "HSE06 levels in VASP, 4 runs (97 to 100 atoms): 255 to 316 s each on 16 vCPUs (AMD EPYC, Intel Xeon).", "r²SCAN optical spectrum in VASP, 4 runs (97 to 100 atoms): 620 to 2,055 s each on 16 vCPUs (AMD EPYC, Intel Xeon)."]}